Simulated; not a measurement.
{"formula": "Cs2HgSe2", "space_group": "Pbam", "property": "an insulator's quasiparticle gap, as photoemission measures it", "method": {"name": "G₀W₀, starting from the crystal as relaxed in r²SCAN+rVV10", "program": "dft", "settings": {"start": "PBE"}, "as_run": ["G₀W₀ from PBE, by the DFT code, on the structure that r²SCAN+rVV10 relaxed in the DFT code, with the screening's full dependence on frequency and without spin–orbit coupling or phonons."], "by_quantity": ["band gap, least direct gap: G₀W₀ from PBE"], "in_general": "One step of many-body perturbation theory corrects a starting functional's band edges for screened exchange and correlation. Excitons, phonons and spin–orbit coupling, which usually lower absorption edges, are left out. Started from r²SCAN it averaged 0.1 eV above 24 simple solids' measured gaps, and started from HSE06 0.3, scattering by 0.2. From r²SCAN, shallow filled d levels left gaps too narrow, by 1.4 eV in CuCl and 0.5 in ZnO, probably partly because our basis is incomplete. The DFT code calculates the quasiparticle levels. Our own scripts extrapolate them in plane waves and k-points, interpolate the corrections onto the crystal's denser bands, and for heavy atoms may estimate spin–orbit coupling from its effect in r²SCAN.", "caveats": ["One step of GW depends on its start. From PBE it usually leaves gaps too narrow, most with shallow filled d levels, or where it more than doubles PBE's gap."]}, "notes": ["G₀W₀ from PBE, by the DFT code, on the structure that r²SCAN+rVV10 relaxed in the DFT code, with the screening's full dependence on frequency and without spin–orbit coupling or phonons."], "structure": {"cell": {"a": 8.221, "b": 10.265, "c": 4.734}, "sites": [["Cs", "4g", 0.1057, 0.3314, 0], ["Hg", "2b", 0, 0, 0.5], ["Se", "4h", 0.2282, 0.5933, 0.5]], "relaxed_in": "r²SCAN+rVV10", "starting_structure": "a measured one from the Crystallography Open Database"}, "values": {"band_gap_by_G₀W₀_from_PBE_in_eV": 3.5, "least_direct_gap_by_G₀W₀_from_PBE_in_eV": 3.53, "excess_of_the_least_direct_gap_over_the_band_gap_by_G₀W₀_from_PBE_in_eV": 0.03}, "notes_on_the_results": {"notes": ["Band gap by G₀W₀: 3.50 eV, indirect, from the zone-boundary point k = (0.5, 0, 0) to Γ. The least direct gap is 3.53 eV, at Γ. Other k-points, in another valley or along a flat band, lie so near an edge in energy that whether the gap is direct is too close to tell. Taken at face value, the valence band is 0.02 eV lower at the zone-boundary point k = (0.5, 0.5, 0) than at the zone-boundary point k = (0.5, 0, 0). Here k is in the reciprocal axes of the conventional cell.", "In PBE, G₀W₀'s two edge states lie 1.98 eV apart. With bare exact exchange in place of PBE's exchange and correlation they would lie 8.4 eV apart, so screening takes back 4.9 eV. The quasiparticles' weights Z are 0.75 at the top and 0.80 at the bottom.", "Convergence: 16 k-points, with the screening and the empty bands cut off at 100 eV, give an unconverged 3.43 eV. Extrapolating the mesh, from 8 and 16 points, changes that by +0.02 eV. Extrapolating the basis, by runs with harder PAW files and cutoffs of up to 260 eV on a coarser mesh, and by a remainder that is fitted to higher cutoffs in small cells, changes it by +0.06 eV. The numerical error is about ±0.06 eV, mostly from the basis.", "Spin–orbit coupling narrows r²SCAN's gap by 0.09 eV."], "on_the_method": {"caveats": ["The numerical error is about ±0.06 eV, mostly from the basis."], "uncertainty_of_the_calculation": {"band gap": "0.06 eV"}}}, "run_times": {"this_calculation": ["G₀W₀@PBE quasiparticle energies with their ground state, 4 runs (10 atoms): from 64 s (2 k-points, 977 bands, 100 eV screening cutoff) to 11 min (2 k-points, 1,993 bands, 165 eV screening cutoff) on 4 vCPUs (AMD EPYC), summing to 19 min.", "G₀W₀@PBE quasiparticle energies with their ground state (10 atoms, 16 k-points, 977 bands, 100 eV screening cutoff): 9.4 min on 16 vCPUs (Intel Xeon).", "G₀W₀@PBE quasiparticle energies with their ground state (10 atoms, 2 k-points, 3,873 bands, 260 eV screening cutoff): 7.3 min on 60 vCPUs (AMD EPYC).", "r²SCAN+rVV10 single point with band energies (10 atoms, 45 k-points, bands at 2 k-points): 7 s on 4 vCPUs (AMD EPYC).", "r²SCAN single point, 2 runs (10 atoms): 19 s (45 k-points) and 20 s (96 k-points) on 4 vCPUs (AMD EPYC).", "r²SCAN single point with band energies (10 atoms, 45 k-points, bands at 54 k-points): 10 s on 16 vCPUs (AMD EPYC).", "r²SCAN single point with band energies, 3 runs (10 atoms, 45 k-points): from 7 s (bands at 1 k-point) to 19 s (bands at 7 k-points) on 4 vCPUs (AMD EPYC), summing to 42 s.", "r²SCAN+SOC single point with band energies (10 atoms, 45 k-points, with a search for the band edges over many further k-points): 13 s on 16 vCPUs (AMD EPYC).", "Together these used 11 vCPU-hours."]}}